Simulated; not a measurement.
{"molecule": "IrOF", "what": "How fluorooxoiridium ionises, takes up an electron and breaks into ions, in the gas", "formula": "FIrO", "about": "Each species is calculated as one molecule in vacuum, in its lowest form found. Molecules are chosen to fill series, and some have never been made.", "series": ["The ions of MOF, in the gas", "The ions of Ir(O)X, in the gas", "The ions of IrOₙF, in the gas", "The ions of IrOFₙ, in the gas", "Ions by the loss of O from MOF, in the gas", "Ions by the loss of O from Ir(O)X, in the gas", "Ions by the loss of O from IrOFₙ, in the gas", "Ions by the loss of F from MOF, in the gas", "Ions by the loss of X from Ir(O)X, in the gas", "Ions by the loss of F from IrOₙF, in the gas", "Ions by the loss of F from IrOFₙ, in the gas"], "method": {"program": "PySCF 2.15.1, with density fitting. Our own code converges most of its orbitals, by direct minimisation, moves the atoms, and does some of its sums in a faster order.", "structures": "Relaxed in ωB97X-D3(BJ) and def2-TZVP (def2-SVP on C and H past 12 atoms), with core potentials beyond Kr, and with diffuse s and p functions for an anion. Differences of its forces gave the harmonic vibrations. Hirshfeld's charges and spins rest on spherical, spin-restricted Hartree–Fock atoms in their ground configurations, with fractional fillings.", "search": "A neutral's shapes, conformers and spins were searched with the learned potential OrbMol-v2, and then with DFT. Each ion was relaxed in its likely spins, first in def2-SVP, from the neutral's structure, from forms that the potential proposed and, with up to 8 atoms, from stretched and bent ones. It's the lowest form that any start reached, even if its bonds changed. Other isomers weren't searched for, and may lie lower.", "energies": "Differences of single points on those structures, with all electrons and scalar relativity (X2C), in x2c-TZVPPall with diffuse s, p and d functions (on H, x2c-TZVPall with a diffuse s). Each electronic state is the lowest found in ωB97X-D3(BJ), and the other methods start from it. Open shells are unrestricted, and so is a singlet where that was found to lower it. The main method is ωB97M-V, whose VV10 term is added after convergence, and B2GP-PLYP is a double hybrid. Each species has the spin that is lowest in ωB97M-V, unless all three other functionals put another lower. PBE0, and r²SCAN more so, tend to spread a hole or an extra electron too widely, which makes such ions too stable. An anion counts only if it holds its electron, in ωB97M-V and at its own structure, since the energy of one that doesn't depends on the basis.", "CCSD(T)": "On BHandHLYP's determinant of the same state, in x2c-QZVPPall with diffuse s to f functions (on H, x2c-TZVPPall with diffuse s and p). The empty orbitals are cut to the natural ones with fillings over about 10⁻⁴, and MP2 adds the rest. The valence is correlated, with the outer core of groups 1 to 12 and the filled d shell of groups 13 and 14. It isn't extrapolated to a complete basis.", "shared_terms": "Every method's value includes the same spin–orbit shift, from two-component X2C with Boettger's screening, in a split-valence basis, with 30% exact and 70% non-collinear Slater exchange, whose spin part is scaled where a transition metal's spin would otherwise change. In tests that scaling itself lowered a state by up to 0.14 eV (2% of an ionisation energy), and which states had it isn't recorded. The shift can also miss much of a degenerate level's lowering, which matters most in small radicals of heavy metals. Adiabatic values and thresholds are for 0 K, with the same unscaled zero-point energies. Vertical ones have none. An affinity is positive where the anion lies below the neutral.", "neutrals_whose_search_was_refined_in_PBE0-D3(BJ)_in_dft": ["IrF"]}, "checks_against_measurements": ["On 24 measured vertical ionisation energies of transition metals' compounds (d⁰ and d¹⁰ halides and oxides, metallocenes and two carbonyls), ωB97M-V is off by a mean of 0.22 eV (2.3%), which passes the limit of 5% that was set beforehand, as do its trends. It had no case like this one, so this counts as unchecked.", "On 23 measured adiabatic ionisation energies of transition metals' compounds (small oxides, carbonyls, Cp compounds and three monofluorides), ωB97M-V is off by a mean of 0.22 eV (2.9%), which passes the limit of 5% that was set beforehand, as do its trends. It had no case like this one, so this counts as unchecked.", "On 36 measured adiabatic electron affinities of transition metals' compounds (mostly oxides and carbonyls, with only two halides), ωB97M-V is off by a mean of 0.20 eV (9.8%), which passes the limit of 12% that was set beforehand, as do its trends. It had no case like this one, so this counts as unchecked.", "On 14 measured vertical detachment energies (two thirds of them of metal halides' closed-shell anions), ωB97M-V is off by a mean of 0.13 eV (2.7%), but that is too few to judge. It gave no value for 1 more. Its mean signed error is -2.0%, and its largest is 0.22 eV. Its differences between related molecules are 17% off, and 5 of the 5 that are clearly not zero have the right sign. The other methods' mean errors are PBE0-D3(BJ) 11.1% on 14, r²SCAN-D4 15.0% on 14, B2GP-PLYP-D3(BJ) 5.4% on 14, CCSD(T) 1.2% on 14.", "On 16 measured thresholds of dissociative ionisation (of halomethanes, three hydrides and three carbonyls), ωB97M-V is off by a mean of 0.25 eV (2.1%), which passes the limit of 3% that was set beforehand, as do its trends. It had no case like this one, so this counts as unchecked.", "Vertical affinities and the other thresholds have no check of their own."], "check_of_the_search": "120 of these molecules, of up to 25 atoms, were drawn at random and calculated again from other starts, with twice the search. Of 63 main-group ones, 59 kept their ionisation energies and adiabatic affinity within 0.05 eV (about 0.5% of an ionisation energy), and in 1 a value changed by over 0.2 eV or only one search found the ion. Of 57 with a transition metal, 54 kept their ionisation energies and adiabatic affinity within 0.05 eV (about 0.5% of an ionisation energy), and in none a value changed by over 0.2 eV or only one search found the ion.", "check_in_a_second_code": "Psi4 1.11 repeated ωB97M-V's single points for 56 small molecules drawn at random, from its own first guess and with no search for the electronic state. Of 99 adiabatic ionisation energies and affinities, 88 agree within 0.02 eV (about 0.2% of an ionisation energy, or 1% of an affinity), and 9 differ by over 0.1 eV. In 8 of those Psi4's total energies are the higher, as they would be if it stopped in a higher state. The median difference is 0.3 meV. ", "doubts": ["Some of these results are doubtful; see the notes after them."], "ionisation": {"vertical_ionisation_energy": {"eV": {"ωB97M-V": 10.6, "PBE0-D3(BJ)": 10.58, "r²SCAN-D4": 10.6, "B2GP-PLYP-D3(BJ)": 10.62, "CCSD(T)": 10.67}, "agreement": "They agree on its sign, and span 0.09 eV (1% of ωB97M-V's).", "of_which_eV": {"spin–orbit": 0.15}}, "adiabatic_ionisation_energy": {"eV": {"ωB97M-V": 10.57, "PBE0-D3(BJ)": 10.54, "r²SCAN-D4": 10.59, "B2GP-PLYP-D3(BJ)": 10.81, "CCSD(T)": 10.69}, "agreement": "They agree on its sign, and span 0.27 eV (3% of ωB97M-V's).", "of_which_eV": {"zero-point": 0.0, "spin–orbit": 0.18}}, "the_ion's_relaxation_from_the_neutral's_structure_in_ωB97M-V_eV": -0.06, "the_orbital_that_is_emptied_in_ωB97M-V": {"percent_on": {"Ir 6s": 53, "Ir 5d": 35, "O 2p": 10}, "rms_radius_Å": 1.4, "without_that_electron_it_is_a": "doublet"}}, "attachment": {"vertical_electron_affinity": {"eV": {"ωB97M-V": 2.15, "PBE0-D3(BJ)": 2.2, "r²SCAN-D4": 2.07, "B2GP-PLYP-D3(BJ)": 1.95, "CCSD(T)": 1.97}, "agreement": "They agree on its sign, and span 0.25 eV (12% of ωB97M-V's).", "of_which_eV": {"spin–orbit": 0.0}}, "adiabatic_electron_affinity": {"eV": {"ωB97M-V": 2.49, "PBE0-D3(BJ)": 2.49, "r²SCAN-D4": 2.42, "B2GP-PLYP-D3(BJ)": 2.32, "CCSD(T)": 2.38}, "agreement": "They agree on its sign, and span 0.17 eV (7% of ωB97M-V's).", "of_which_eV": {"zero-point": 0.02, "spin–orbit": 0.04}}, "anion's_vertical_detachment_energy": {"eV": {"ωB97M-V": 2.67, "PBE0-D3(BJ)": 2.68, "r²SCAN-D4": 2.51, "B2GP-PLYP-D3(BJ)": 2.58, "CCSD(T)": 2.5}, "agreement": "They agree on its sign, and span 0.18 eV (7% of ωB97M-V's).", "of_which_eV": {"spin–orbit": -0.12}}, "the_ion's_relaxation_from_the_neutral's_structure_in_ωB97M-V_eV": -0.27, "the_extra_electron's_orbital_in_the_relaxed_anion_in_ωB97M-V": {"percent_on": {"Ir 5d": 62, "O 2p": 29, "F 2p": 6}, "rms_radius_Å": 1.4, "note": "One of the two states is a broken-symmetry singlet, which can make this orbital too local.", "without_that_electron_it_is_a": "singlet"}}, "breaking": {"a_threshold_is": "The least energy that an electron has to bring, for two parts at rest in their lowest forms. An ion can appear later than that, since no barrier or rate of breaking is calculated, and attachment happens only at the molecule's resonances, which aren't calculated either. A negative threshold means that the step gives out energy. To break a bond into neutrals or an ion pair, an electron usually has to excite the molecule first, which can take several eV more than the energy given. Only the breaks that are listed were calculated, and another, such as one within a ligand or the loss of H2 or HX, may need less.", "breaks": [{"parts": [{"species": "IrF", "name": "iridium monofluoride", "spins": {"IrF": "triplet", "IrF⁺": "quartet", "IrF⁻": "quartet"}, "in_ωB97M-V_eV": {"adiabatic ionisation energy": 9.34, "adiabatic electron affinity": 1.61}}, {"species": "O", "name": "oxygen atom", "spins": {"O": "triplet", "O⁺": "quartet", "O⁻": "doublet"}, "in_ωB97M-V_eV": {"adiabatic ionisation energy": 13.79, "adiabatic electron affinity": 1.47}}], "thresholds": [{"bond dissociation energy at 0 K": "IrOF → IrF + O", "eV": {"ωB97M-V": 5.5, "PBE0-D3(BJ)": 5.63, "r²SCAN-D4": 6.05, "B2GP-PLYP-D3(BJ)": 6.16, "CCSD(T)": 6.12}, "agreement": "They agree on its sign, and span 0.66 eV (12% of ωB97M-V's).", "of_which_eV": {"zero-point": -0.09, "spin–orbit": -0.44}}, {"dissociative ionisation": "e⁻ + IrOF → IrF⁺ + O + 2 e⁻", "eV": {"ωB97M-V": 14.84, "PBE0-D3(BJ)": 14.97, "r²SCAN-D4": 15.54, "B2GP-PLYP-D3(BJ)": 15.59, "CCSD(T)": 15.5}, "agreement": "They agree on its sign, and span 0.75 eV (5% of ωB97M-V's).", "of_which_eV": {"zero-point": -0.09, "spin–orbit": -0.32}, "dissociation_energy_of_IrOF⁺_into_these_in_ωB97M-V_eV": 4.27}, {"dissociative ionisation": "e⁻ + IrOF → IrF + O⁺ + 2 e⁻", "eV": {"ωB97M-V": 19.29, "PBE0-D3(BJ)": 19.46, "r²SCAN-D4": 19.73, "B2GP-PLYP-D3(BJ)": 19.81, "CCSD(T)": 19.63}, "agreement": "They agree on its sign, and span 0.52 eV (3% of ωB97M-V's).", "of_which_eV": {"zero-point": -0.09, "spin–orbit": -0.44}, "dissociation_energy_of_IrOF⁺_into_these_in_ωB97M-V_eV": 8.72}, {"dissociative attachment": "e⁻ + IrOF → IrF⁻ + O", "eV": {"ωB97M-V": 3.89, "PBE0-D3(BJ)": 3.9, "r²SCAN-D4": 4.26, "B2GP-PLYP-D3(BJ)": 4.41, "CCSD(T)": 4.22}, "agreement": "They agree on its sign, and span 0.52 eV (13% of ωB97M-V's).", "of_which_eV": {"zero-point": -0.1, "spin–orbit": -0.05}, "dissociation_energy_of_IrOF⁻_into_these_in_ωB97M-V_eV": 6.38}, {"dissociative attachment": "e⁻ + IrOF → IrF + O⁻", "eV": {"ωB97M-V": 4.03, "PBE0-D3(BJ)": 4.26, "r²SCAN-D4": 4.56, "B2GP-PLYP-D3(BJ)": 4.78, "CCSD(T)": 4.73}, "agreement": "They agree on its sign, and span 0.75 eV (19% of ωB97M-V's).", "of_which_eV": {"zero-point": -0.09, "spin–orbit": -0.44}, "dissociation_energy_of_IrOF⁻_into_these_in_ωB97M-V_eV": 6.51}, {"ion pair": "e⁻ + IrOF → IrF⁺ + O⁻ + e⁻", "eV": {"ωB97M-V": 13.37, "PBE0-D3(BJ)": 13.6, "r²SCAN-D4": 14.05, "B2GP-PLYP-D3(BJ)": 14.21, "CCSD(T)": 14.11}, "agreement": "They agree on its sign, and span 0.84 eV (6% of ωB97M-V's).", "of_which_eV": {"zero-point": -0.09, "spin–orbit": -0.32}}]}, {"parts": [{"species": "IrO", "name": "iridium monoxide", "spins": {"IrO": "quartet", "IrO⁺": "quintet", "IrO⁻": "triplet"}, "in_ωB97M-V_eV": {"adiabatic ionisation energy": 9.36, "adiabatic electron affinity": 1.89}}, {"species": "F", "name": "fluorine atom", "spins": {"F": "doublet", "F⁺": "triplet", "F⁻": "singlet"}, "in_ωB97M-V_eV": {"adiabatic ionisation energy": 17.43, "adiabatic electron affinity": 3.34}}], "thresholds": [{"bond dissociation energy at 0 K": "IrOF → IrO + F", "eV": {"ωB97M-V": 5.13, "PBE0-D3(BJ)": 5.0, "r²SCAN-D4": 5.43, "B2GP-PLYP-D3(BJ)": 5.35, "CCSD(T)": 5.52}, "agreement": "They agree on its sign, and span 0.52 eV (10% of ωB97M-V's).", "of_which_eV": {"zero-point": -0.07, "spin–orbit": -0.13}}, {"dissociative ionisation": "e⁻ + IrOF → IrO⁺ + F + 2 e⁻", "eV": {"ωB97M-V": 14.49, "PBE0-D3(BJ)": 14.28, "r²SCAN-D4": 14.58, "B2GP-PLYP-D3(BJ)": 14.81, "CCSD(T)": 14.78}, "agreement": "They agree on its sign, and span 0.53 eV (4% of ωB97M-V's).", "of_which_eV": {"zero-point": -0.07, "spin–orbit": -0.07}, "dissociation_energy_of_IrOF⁺_into_these_in_ωB97M-V_eV": 3.93}, {"dissociative ionisation": "e⁻ + IrOF → IrO + F⁺ + 2 e⁻", "eV": {"ωB97M-V": 22.56, "PBE0-D3(BJ)": 22.43, "r²SCAN-D4": 22.95, "B2GP-PLYP-D3(BJ)": 22.72, "CCSD(T)": 22.84}, "agreement": "They agree on its sign, and span 0.52 eV (2% of ωB97M-V's).", "of_which_eV": {"zero-point": -0.07, "spin–orbit": -0.13}, "dissociation_energy_of_IrOF⁺_into_these_in_ωB97M-V_eV": 11.99}, {"dissociative attachment": "e⁻ + IrOF → IrO⁻ + F", "eV": {"ωB97M-V": 3.24, "PBE0-D3(BJ)": 3.03, "r²SCAN-D4": 3.21, "B2GP-PLYP-D3(BJ)": 3.33, "CCSD(T)": 3.33}, "agreement": "They agree on its sign, and span 0.30 eV (9% of ωB97M-V's).", "of_which_eV": {"zero-point": -0.07, "spin–orbit": 0.11}, "dissociation_energy_of_IrOF⁻_into_these_in_ωB97M-V_eV": 5.73}, {"dissociative attachment": "e⁻ + IrOF → IrO + F⁻", "eV": {"ωB97M-V": 1.8, "PBE0-D3(BJ)": 1.78, "r²SCAN-D4": 2.14, "B2GP-PLYP-D3(BJ)": 2.0, "CCSD(T)": 2.18}, "agreement": "They agree on its sign, and span 0.40 eV (22% of ωB97M-V's).", "of_which_eV": {"zero-point": -0.07, "spin–orbit": -0.13}, "dissociation_energy_of_IrOF⁻_into_these_in_ωB97M-V_eV": 4.28}, {"ion pair": "e⁻ + IrOF → IrO⁺ + F⁻ + e⁻", "eV": {"ωB97M-V": 11.16, "PBE0-D3(BJ)": 11.06, "r²SCAN-D4": 11.29, "B2GP-PLYP-D3(BJ)": 11.46, "CCSD(T)": 11.44}, "agreement": "They agree on its sign, and span 0.40 eV (4% of ωB97M-V's).", "of_which_eV": {"zero-point": -0.07, "spin–orbit": -0.07}}]}], "notes": ["In ωB97M-V the lowest dissociative ionisation here is e⁻ + IrOF → IrO⁺ + F + 2 e⁻, at 14.49 eV. It's the lowest in the other methods too.", "In ωB97M-V the lowest dissociative attachment here is e⁻ + IrOF → IrO + F⁻, at 1.80 eV. It's the lowest in the other methods too."]}, "structures": [{"species": "IrOF", "spin": "singlet", "spins_relaxed": ["singlet", "triplet", "quintet"], "electronic_energies_of_other_low_spins_over_this_one_eV": {"triplet": {"ωB97M-V": 0.55, "PBE0-D3(BJ)": 0.53, "r²SCAN-D4": 0.65, "B2GP-PLYP-D3(BJ)": 1.09}}, "starts_relaxed": {"by the learned potential": 26, "by DFT": 15}, "in_ωB97X-D3(BJ)": {"parts": [{"part": "Ir", "count": 1, "Hirshfeld_charge_e": 0.3}, {"part": "O", "count": 1, "distances_Å": {"Ir–O": 1.636}, "Hirshfeld_charge_e": -0.13}, {"part": "F", "count": 1, "distances_Å": {"Ir–F": 1.808}, "Hirshfeld_charge_e": -0.17}], "angles_degrees": {"F–Ir–O": [180]}, "zero_point_energy_eV": 0.13, "harmonic_wavenumbers_cm⁻¹": "94 98 742 1155", "atoms_Å": "Ir 0.000 0.000 0.000; O -0.948 -1.277 -0.385; F 1.049 1.410 0.425"}}, {"species": "IrOF⁺", "spin": "doublet", "⟨S²⟩_in_ωB97M-V": 0.75, "spins_relaxed": ["doublet", "quartet", "sextet"], "starts_relaxed": {"by the learned potential": 40, "by DFT": 15}, "in_ωB97X-D3(BJ)": {"parts": [{"part": "Ir", "count": 1, "Hirshfeld_charge_e": 0.99, "Hirshfeld_spin": 0.92}, {"part": "O", "count": 1, "distances_Å": {"Ir–O": 1.612}, "Hirshfeld_charge_e": 0.06, "Hirshfeld_spin": 0.07}, {"part": "F", "count": 1, "distances_Å": {"Ir–F": 1.775}, "Hirshfeld_charge_e": -0.04, "Hirshfeld_spin": 0.01}], "angles_degrees": {"F–Ir–O": [171]}, "zero_point_energy_eV": 0.129, "harmonic_wavenumbers_cm⁻¹": "66 818 1192", "atoms_Å": "Ir 0.000 0.000 0.000; O -1.018 -1.171 -0.438; F 0.952 1.462 0.326"}}, {"species": "IrOF⁻", "spin": "doublet", "⟨S²⟩_in_ωB97M-V": 0.75, "spins_relaxed": ["doublet", "quartet"], "electronic_energies_of_other_low_spins_over_this_one_eV": {"quartet": {"ωB97M-V": 0.32, "PBE0-D3(BJ)": 0.34, "r²SCAN-D4": 0.33, "B2GP-PLYP-D3(BJ)": 0.49}}, "starts_relaxed": {"by the learned potential": 40, "by DFT": 14}, "in_ωB97X-D3(BJ)": {"parts": [{"part": "Ir", "count": 1, "Hirshfeld_charge_e": -0.25, "Hirshfeld_spin": 0.69}, {"part": "O", "count": 1, "distances_Å": {"Ir–O": 1.704}, "Hirshfeld_charge_e": -0.4, "Hirshfeld_spin": 0.24}, {"part": "F", "count": 1, "distances_Å": {"Ir–F": 1.915}, "Hirshfeld_charge_e": -0.35, "Hirshfeld_spin": 0.06}], "angles_degrees": {"F–Ir–O": [180]}, "zero_point_energy_eV": 0.106, "harmonic_wavenumbers_cm⁻¹": "61 64 577 1000", "atoms_Å": "Ir 0.000 0.000 0.000; O -1.000 -1.327 -0.377; F 1.123 1.494 0.418"}}], "notes_on_the_results": {"doubts": ["ωB97M-V is 0.74 eV from CCSD(T) for e⁻ + IrOF → IrF⁺ + O⁻ + e⁻ (and over 0.35 eV for 5 more thresholds), so the main value is unsure.", "CCSD(T) is unsure, since its triples move it by 0.92 eV for e⁻ + IrOF → IrF⁺ + O + 2 e⁻ (and over 0.6 eV for 6 more thresholds).", "The spin–orbit shift, which is only rough for a transition metal's ions, is 0.44 eV for e⁻ + IrOF → IrF + O⁻ (and over 0.3 eV for 4 more thresholds).", "In the reference determinant of B2GP-PLYP-D3(BJ), IrOF⁺ is a mixture of spins (⟨S²⟩ is 0.90, against 0.75 for a pure doublet), which makes B2GP-PLYP-D3(BJ) less sure.", "The methods disagree on the spin of IrO: the doublet is lower in r²SCAN-D4, by up to 0.04 eV. The relaxed IrO is taken as the quartet in every method.", "In ωB97M-V, IrOF at the anion's structure is a mixture of spins (⟨S²⟩ is 0.26, against 0.00 for a pure singlet), and no energy is corrected for that.", "In B2GP-PLYP-D3(BJ) the adiabatic ionisation energy is above the vertical one, by up to 0.16 eV in electronic energy, which a method's own lowest structures and states couldn't give. These are single points on ωB97X-D3(BJ)'s, so at least one of the two values is poor there."]}, "run_times": ["search over shapes, conformers and spins, with the learned potential OrbMol-v2, 2 runs (2 to 3 atoms): 9 to 15 s each on 4 vCPUs (AMD EPYC).", "ωB97X-D3(BJ) relaxations of a neutral species, with its vibrations, and its single points in four functionals and with spin–orbit coupling, and its ions at that structure, its Hartree–Fock orbitals and its dipole in small fields, in PySCF, 5 runs (1 to 3 atoms): 14 to 536 s each on 4 vCPUs (AMD EPYC).", "CCSD(T) in a quadruple-zeta basis, in PySCF, 12 runs (2 to 3 atoms): 106 to 308 s each on 8 vCPUs (AMD EPYC, Intel Xeon).", "search over the ions' shapes, conformers and spins, with the learned potential OrbMol-v2 (3 atoms): 25 s on 4 vCPUs (AMD EPYC).", "ωB97X-D3(BJ) relaxations of a cation, with its vibrations, and its single points in four functionals and with spin–orbit coupling, in PySCF, 5 runs (1 to 3 atoms): 7 to 567 s each on 4 vCPUs (AMD EPYC).", "ωB97X-D3(BJ) relaxations of an anion, with its vibrations, and its single points in four functionals and with spin–orbit coupling, in PySCF, 5 runs (1 to 3 atoms): 10 to 1,244 s each on 4 vCPUs (AMD EPYC, Intel Xeon).", "CCSD(T) in a quadruple-zeta basis, in PySCF, 6 runs (1 atoms): 5 to 10 s each on 4 vCPUs (AMD EPYC).", "a repeat of a neutral's Hartree–Fock orbitals, in PySCF (3 atoms): 23 s on 16 vCPUs (AMD EPYC).", "a repeat of two charges' ωB97M-V single points, for the orbital between them, in PySCF (3 atoms): 71 s on 4 vCPUs (AMD EPYC)."]}